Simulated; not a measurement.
{"formula": "CuTi3S6", "space_group": "R-3", "property": "Bader charges", "method": {"name": "r²SCAN, with Bader's analysis of the density", "program": "our DFT code", "known_error": "In our tests on over 100 crystals, our DFT code's and VASP's mean charges of an element differed by 0.01 e in the median, and by about 0.3 e at most, in perchlorates, where our DFT code's match a calculation with all the electrons."}, "notes": ["A Bader charge is not an oxidation state: in a salt it's usually smaller, and in an alloy it also counts how the atoms share the space.", "Our own script averages the atoms' charges, and gives any maximum of the density on a bond between two like atoms of a non-metal or metalloid to those atoms.", "Electrons between the atoms, as in an electride, count as an atom's unless the density has a maximum there."], "caution": "The crystal's structure or ground state is in some doubt; see the notes after the results.", "values": {"mean_charges_e": {"Cu": 0.69, "Ti": 1.8, "S": -1.01}, "mean_basin_volumes_Å3": {"Cu": 11.0, "Ti": 8.9, "S": 23.2}}, "structure": {"cell": {"a": 5.912, "c": 17.526}, "sites": [["Cu", "3a", 0, 0, 0], ["Ti", "3b", 0, 0, 0.5], ["Ti", "6c", 0, 0, 0.1698], ["S", "18f", 0.0022, 0.3336, 0.5818]], "relaxed_in": "r²SCAN", "starting_structure": "a calculated one from the Alexandria database"}, "ground_state": {"method": "r²SCAN", "program": "our DFT code", "energy_above_hull_meV_per_atom": 32, "magnetic_order": "none"}, "notes_on_the_results": {"notes": ["The remaining notes are on the crystal's structure and ground state.", "Another structure of this formula, one from the Materials Project in space group P3m1, lies 30 meV per atom below the crystal."]}, "run_times": {"this_property": ["Our DFT code, r²SCAN single point with Bader charges (10 atoms, 648 k-points): 12 s on 16 vCPUs (AMD EPYC)."]}}